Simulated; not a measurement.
{"formula": "MgSnP2", "space_group": "I-42d", "property": "lattice thermal conductivity", "of": {"temperature_K": 300}, "method": {"name": "the phonons' Boltzmann equation with three-phonon, four-phonon and isotope scattering, and wave-like tunnelling between branches, on forces from r²SCAN", "program": "The DFT code, phono3py 4.13 and FourPhonon 1.3, with our own scripts for the force constants", "known_error": "In our test of r²SCAN near 300 K on 44 crystals that are bonded in three dimensions, it lay typically 13% above single crystals' measured values and 50% above polycrystals', and one in ten was off by a factor of 2."}, "notes": ["The crystal is taken as perfectly ordered, and any mixing of its elements on one kind of site, as in a solid solution, would usually lower the conductivity, and greatly if their masses differ widely.", "The conductivity is a mean over directions, for the perfect lattice as it is at 0 K, whether or not that survives to this temperature.", "The force constants were fitted to the forces in 140 randomly displaced supercells, with Born charges found by perturbation theory with r²SCAN.", "The strongest bonds set the cubic forces' share, which says little of a loosely held atom.", "The carriers' medians are weighted by the heat that each mode carries, and that of the free path needn't be the product of the other two. These medians follow whichever modes still carry the heat, so more scattering can raise them.", "Branches are counted from the lowest at each wavevector.", "The phonons' mesh has 1,210 wavevectors, and a listed mode's share of the heat is that of all its equivalent wavevectors together. The modes nearest Γ also stand for the longer waves that the mesh misses, so their shares, and those of the lowest frequencies, depend on the mesh.", "Tunnelling between branches is in the conductivity, and is left out of the shares of the heat and of the medians.", "The grains' walls are taken to scatter every phonon. The values by axis within one grain have the bulk crystal's tunnelling.", "Wavevectors q are in the reciprocal axes of the conventional cell.", "The values leave out spin–orbit coupling.", "The remaining notes are on the crystal's structure and ground state.", "The gap in r²SCAN is typically 20 to 30% too narrow, by our tests."], "structure": {"cell": {"a": 5.901, "c": 11.496}, "sites": [["Mg", "4a", 0, 0, 0], ["Sn", "4b", 0, 0, 0.5], ["P", "8d", 0.2537, 0.25, 0.125]], "relaxed_in": "r²SCAN", "starting_structure": "a calculated one from the Materials Project"}, "values": {"conductivity_W_per_m_K": 19, "conductivity_by_axis_W_per_m_K": {"a": 18, "b": 18, "c": 22}, "isotopically_pure_conductivity_W_per_m_K": 21, "conductivity_in_100_nm_grains_W_per_m_K": 6.8, "conductivity_by_axis_within_one_100_nm_grain_W_per_m_K": {"a": 6.5, "b": 6.5, "c": 7.2}, "frequency_below_which_heat_is_carried_in_100_nm_grains_cm-1": {"50%": 65, "90%": 164}, "percent_of_heat_by_the_lowest_three_branches_in_100_nm_grains": 63, "lattice_thermal_diffusivity_mm2_per_s": 13, "isochoric_heat_capacity_MJ_per_m3_K": 1.47, "heat_carriers": {"median_free_path_nm": 260, "median_speed_km_per_s": 2.6, "median_lifetime_ps": 88, "percent_of_heat_capacity_that_carries_half_the_heat": 0.85}, "frequency_below_which_heat_is_carried_cm-1": {"50%": 44, "90%": 103}, "percent_of_heat_by_frequency_cm-1": {"0 to 20": 17, "20 to 40": 27, "40 to 60": 28, "60 to 80": 14, "80 to 100": 4, "100 to 120": 2, "120 to 140": 2, "140 to 160": 2, "over 160": 4}, "percent_of_heat_by_branch": {"1": 34, "2": 34, "3": 18, "4": 3, "5": 1, "6": 1, "7 to 24": 9}, "modes_that_carry_the_most_heat": [{"branch": 1, "at": "q = (1/11, 0, 0)", "equivalent_wavevectors": 4, "frequency_cm-1": 16, "speed_km_per_s": 3.0, "lifetime_ps": 850, "percent_of_heat": 4.7}, {"branch": 2, "at": "q = (1/11, 0, 0)", "equivalent_wavevectors": 4, "frequency_cm-1": 17, "speed_km_per_s": 3.3, "lifetime_ps": 690, "percent_of_heat": 4.6}, {"branch": 3, "at": "q = (1/11, 0, 1/5)", "equivalent_wavevectors": 8, "frequency_cm-1": 43, "speed_km_per_s": 5.1, "lifetime_ps": 95, "percent_of_heat": 2.9}, {"branch": 2, "at": "q = (1/11, 0, 1/5)", "equivalent_wavevectors": 8, "frequency_cm-1": 27, "speed_km_per_s": 3.3, "lifetime_ps": 220, "percent_of_heat": 2.8}, {"branch": 3, "at": "q = (1/11, 0, 0)", "equivalent_wavevectors": 4, "frequency_cm-1": 26, "speed_km_per_s": 5.0, "lifetime_ps": 170, "percent_of_heat": 2.6}, {"branch": 2, "at": "q = (0, 0, 1/5)", "equivalent_wavevectors": 2, "frequency_cm-1": 20, "speed_km_per_s": 3.3, "lifetime_ps": 600, "percent_of_heat": 2.3}, {"branch": 1, "at": "q = (0, 0, 1/5)", "equivalent_wavevectors": 2, "frequency_cm-1": 20, "speed_km_per_s": 3.3, "lifetime_ps": 600, "percent_of_heat": 2.3}, {"branch": 1, "at": "q = (1/11, 0, 1/5)", "equivalent_wavevectors": 8, "frequency_cm-1": 18, "speed_km_per_s": 2.3, "lifetime_ps": 330, "percent_of_heat": 2.0}], "heat_capacity_weighted_anharmonic_linewidth_percent_of_frequency": 0.72, "cubic_forces_at_classical_thermal_displacements_percent_of_harmonic": 18, "four_phonon_percent_of_heat_carrying_phonons_scattering": 7, "tunnelling_percent_of_conductivity": 1}, "ground_state": {"method": "r²SCAN", "program": "dft", "energy_above_hull_meV_per_atom": 0, "magnetic_order": "none"}, "notes_on_the_results": {"notes": ["The conductivity would be 8% higher without four-phonon scattering, and unchanged in the relaxation-time approximation.", "Our own correction for the longest sound waves, which phono3py's mesh samples poorly, gives 13% of the conductivity.", "By the fitted force constants, the lowest optical mode at Γ is 91 cm⁻¹, moving the atoms mostly perpendicular to c, with 68% of its kinetic energy on Sn, 21% on P and 11% on Mg; and the lowest mode of the waves that double the cell, at q = (1/2, 0, 1/2), is 60 cm⁻¹, with 74% of its kinetic energy on Sn and 22% on P.", "A separate calculation of its harmonic spectrum, by frozen waves, found no imaginary mode at its own wavevectors."]}, "run_times": {"this_property": ["Drawing of randomly displaced supercells: 1 s on 4 vCPUs (AMD EPYC).", "r²SCAN single point, 76 runs: from 8 s to 20 s (both of those: 32 atoms, 12 k-points) on 16 vCPUs (AMD EPYC), summing to 14 min.", "r²SCAN single point, 68 runs: from 12 s (24 atoms, 9 k-points) to 23 s (32 atoms, 9 k-points) on 4 vCPUs (AMD EPYC), summing to 20 min.", "r²SCAN DFPT permittivity and Born charges with their ground state (8 atoms, 75 k-points, 7×7×7 k-mesh for the density and further k-points of its own for the field's response): 2.2 min on 4 vCPUs (Intel Xeon Platinum 8124M).", "phono3py and FourPhonon, phonon Boltzmann transport with three-phonon scattering and randomly sampled four-phonon processes, after a fit of force constants to given forces (8 atoms, 1,210 three-phonon q-points): 3.9 min on 16 vCPUs (AMD EPYC).", "Together these used 6.3 vCPU-hours."]}}